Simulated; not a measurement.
{"step": "AlH(CH3)* → AlH* + CH3*", "face": "IrAl(110)", "about": "Part of a network of reactions for the thermal atomic layer deposition of IrAl on itself. The slab was cut from the crystal at rev-vdW-DF2's lattice (a = 3.006 Å), and is 6.5 Å thick, with its lowest 50% of atoms held and Al and Ir outermost. In rev-vdW-DF2 it had the lowest surface energy, by only 1 to 3%, of 8 endings of 5 low-index faces that aren't polar, each in its smallest cell, at chemical potentials midway between those of the film's equilibria with its two neighbouring solids. In rev-vdW-DF2's tests of this slab with Cl, CO and an adatom, a finer k-mesh than the energies' moved an energy of adsorption by up to 0.04 eV (2.2%), a wider cell (where the site was the same) by 0.02 eV (1.0%), and more held layers by 0.08 eV (4.1%), where the percentages are of those energies' mean size.", "method": "Plane-wave PAW DFT in our DFT code. rev-vdW-DF2 made the structures and vibrations, from starts that learned potentials proposed, and r²SCAN+rVV10, optB88-vdW and RPBE are single points on those structures. optB88-vdW is close kin to rev-vdW-DF2, so their agreement shows little, and RPBE has no dispersion, so it binds large fragments too weakly. A star marks what is adsorbed. Each fragment is alone in its cell on a clean face, where a film that grows is crowded and rough. Energies are electronic, with no zero-point energy unless they say so. The slab is Al32Ir32, with its lowest 32 atoms held, in a cell of 1.02 nm² by 25 Å, with a dipole correction. Its k-mesh is 2×2 shifted for structures and 3×3 for energies, which are extrapolated from a Gaussian smearing of 0.2 eV. Each energy had a search for lower electronic states. rev-vdW-DF2's also tested for a magnet, and the other methods have spin only where it found one. Wavenumbers are with the slab held still, so by the reduced mass the stretch of a bond to one of its atoms is too low, by up to about half where that atom is much the lighter. Reactants and products are each at their lowest found, and apart, from runs that aren't among those timed here. Atoms count as bonded within 1.22 times the sum of their covalent radii plus 0.1 Å, and hollows of different stacking aren't told apart.", "search": "The learned potential PET-MAD began 18 scans and 40 guesses with the bonds half made, and refined the lowest, which it also tried at 24 other places. Another learned potential climbed from 32 copies of the lowest tops. A second search began from a low pose of AlH(CH3)* that DFT had relaxed, and DFT also tried pulling that apart. DFT tried 2 of the lowest paths, and a lower one may exist. Moves between sites and conformers are taken to be faster than the step. One calculator jumped between all these structures, which is the likely cause of any warning on its trajectory's energy.", "known_errors": ["Against 15 barriers of small molecules on Ru, Rh, Ir and NiAl, derived from measurements (three are those of functionals that match molecular beams, one of them RPBE), the mean absolute error was 0.41 eV (46% of the mean size) in rev-vdW-DF2, 0.50 (55%) in r²SCAN+rVV10, 0.35 (39%) in optB88-vdW and 0.16 (18%) in RPBE. On average rev-vdW-DF2 put the 7 from the gas 0.56 eV (77%) too low, the 5 splittings on the surface 0.29 eV (31%) too low and the 3 recombinations 0.28 eV (22%) too high. In rev-vdW-DF2, 29 differences between them of over 0.2 eV (0.87 on average) were 58% off, and 86% had the right sign. So rev-vdW-DF2 missed our pass mark (0.2 eV and 25%, with differences under 50% off and 85% right in sign). RPBE met it. Trends between faces are barely tested. No measured case had a halogen, a precursor or a large ligand, or was on Mo or a silicide.", "In all 26 whole reactions that were checked against tabulated enthalpies (of metal halides, carbonyls and RuO₄), all four methods put the way from the gaseous precursor to the film too far uphill, by a mean 1.6 to 1.9 eV a molecule (47% to 57% of the mean size). Their spread doesn't show this error, and how it's shared among the steps is unknown.", "A random 162 steps were searched again on PET-MAD alone, about three times as hard and from another seed. In rev-vdW-DF2 its top was over 0.1 eV lower (about 14% of a typical barrier) in 24, and that much higher in 11. Only 10 of the lower ones were converged saddles that lead to the products, and those were at most 0.5 eV lower.", "As a test of the program alone, VASP made r²SCAN+rVV10 single points on the same structures for 1099 steps of smaller fragments without spin. Its barriers differed from our DFT code's by a mean 0.004 eV (0.6% of their mean size), and by at most 0.03."], "outcome": "The top is a saddle that was converged on DFT's forces, with a negative curvature along its mode. DFT relaxations from its two sides gave the structures before and after it. Those could stop at 0.05 eV/Å, so either may be a shelf and no true minimum.", "top_above_the_reactants_eV": {"rev-vdW-DF2": 1.44, "r²SCAN+rVV10": 1.5, "optB88-vdW": 1.48, "RPBE": 1.73, "range": "0.29 eV, 19% of their mean size (0.06 eV without RPBE)"}, "reaction_energy_eV": {"rev-vdW-DF2": 0.85, "r²SCAN+rVV10": 1.0, "optB88-vdW": 0.81, "RPBE": 1.03, "range": "0.22 eV, 24% of their mean size (0.19 eV without RPBE)", "signs": "agree"}, "rates": {"about": "By transition-state theory, at kT/h over the highest in free energy of the top and the two sides, with no tunnelling, diffusion or count of equivalent paths. Where two fragments meet, a constant is per site, and is to be multiplied by both coverages. The adsorbate's atoms vibrate harmonically on a rigid slab, with imaginary modes and those under 50 cm⁻¹ raised to that, which understates the entropy of what is loosely bound.", "°C": [200, 300, 400], "forward": {"rev-vdW-DF2_zero_point_change_to_the_top_eV": -0.05, "rev-vdW-DF2_prefactor_over_the_top_at_300_°C_per_s": "2.6e+11", "log10_rate_constant_per_s": {"rev-vdW-DF2": [-3.4, -0.8, 1.0], "r²SCAN+rVV10": [-4.1, -1.4, 0.5], "optB88-vdW": [-3.8, -1.2, 0.7], "RPBE": [-6.5, -3.4, -1.2], "range": [3.1, 2.6, 2.2], "range_without_RPBE": [0.7, 0.6, 0.5]}}, "backward": {"rev-vdW-DF2_zero_point_change_to_the_top_eV": -0.05, "rev-vdW-DF2_prefactor_over_the_top_at_300_°C_per_s": "5.3e+11", "log10_rate_constant_per_s": {"rev-vdW-DF2": [6.0, 7.0, 7.7], "r²SCAN+rVV10": [6.9, 7.8, 8.4], "optB88-vdW": [5.2, 6.3, 7.2], "RPBE": [4.8, 6.0, 6.8], "range": [2.1, 1.8, 1.6], "range_without_RPBE": [1.7, 1.5, 1.2]}}}, "in_rev-vdW-DF2": {"apart": {"AlH(CH3)*": "Al to 2 Al and 2 Ir; H to 1 Ir", "AlH*": "Al to 2 Al and 2 Ir", "CH3*": "C to 1 Ir"}, "along_the_path": {"before": {"eV_against_the_top_on_the_structures_mesh": -0.28, "parting_Al1–C2_Å": 2.5, "bonded": "Al to 2 Al and 2 Ir; C to 1 Ir"}, "top": {"eV_against_the_top_on_the_structures_mesh": 0.0, "parting_Al1–C2_Å": 3.54, "bonded": "Al to 2 Al and 2 Ir; C to 1 Al and 1 Ir"}, "after": {"eV_against_the_top_on_the_structures_mesh": -0.72, "parting_Al1–C2_Å": 4.68, "bonded": "Al to 2 Al and 2 Ir; C to 1 Ir"}}, "at_the_top": {"bonds_to_the_slab_Å": {"Al1–Ir(s)": [2.38, 2.55], "Al1–Al(s)": [2.89, 2.94], "C2–Ir(s)": [2.32], "C2–Al(s)": [2.33]}, "own_bonds_Å": {"C2–H3": 1.1, "C2–H4": 1.11, "C2–H5": 1.13, "Al1–H6": 1.59}, "bader_charge_e": 0.82, "bader_charges_e": {"Al1": 1.88, "C2": -0.48, "H3": 0.05, "H4": 0.01, "H5": 0.06, "H6": -0.69}, "work_function_eV": {"clean": 5.22, "with_it": 4.75}, "d_band_centre_of_the_bonded_atoms_when_clean_eV": -1.69, "largest_move_of_a_slab_atom_Å": 0.19, "wavenumbers_cm-1": "178i 130 172 185 294 348 362 408 434 468 654 1160 1286 1384 1856 2692 2884 2989", "structure_Å": "Al1 0.00 0.00 1.81; C2 -1.40 -3.25 1.69; H3 -1.46 -2.33 2.29; H4 -0.56 -3.85 2.08; H5 -2.34 -3.81 1.96; H6 -0.11 -0.23 3.38; Al(s) 1.70 -1.45 -0.09; Al(s) -1.89 1.08 -0.09; Ir(s) 0.79 1.05 -0.17; Ir(s) -0.99 -1.42 -0.07; Al(s) -0.02 -3.91 -0.06; Ir(s) -2.69 -3.75 -0.18"}}, "doubts": ["Some of these results are doubtful; see the notes after them."], "notes_on_the_results": {"doubts": ["AlH(CH3)* is 0.80 eV higher in rev-vdW-DF2 in the lowest pose found with no bond past the usual limit."]}, "run_times": ["a search for a fragment's poses with the learned potential PET-MAD (70 atoms): 98 s on 16 vCPUs (AMD EPYC).", "a search for a step's saddles with the learned potential PET-MAD, 2 runs (70 atoms): 304 to 816 s each on 16 vCPUs (AMD EPYC).", "rev-vdW-DF2 search for a saddle and its ends in our DFT code, with the learned potential PET-MAD choosing the steps, 3 runs (70 atoms): 520 to 4,947 s each on 16 vCPUs (AMD EPYC, Intel Xeon).", "rev-vdW-DF2 relaxation of a slab in our DFT code (64 atoms): 18 s on 16 vCPUs (AMD EPYC).", "rev-vdW-DF2 single point on a slab in our DFT code, with a search for lower electronic states, 3 runs (64 to 70 atoms): 13 to 160 s each on 16 vCPUs (AMD EPYC).", "r²SCAN+rVV10 single point on a slab in our DFT code, with a search for lower electronic states, 2 runs (64 to 70 atoms): 79 to 86 s each on 16 vCPUs (AMD EPYC).", "optB88-vdW single point on a slab in our DFT code, with a search for lower electronic states, 2 runs (64 to 70 atoms): 30 to 33 s each on 16 vCPUs (AMD EPYC).", "RPBE single point on a slab in our DFT code, with a search for lower electronic states, 2 runs (64 to 70 atoms): 19 to 28 s each on 16 vCPUs (AMD EPYC).", "searches for saddles and their ends with a learned potential, and not DFT (70 atoms): 28 s on one shared H100.", "rev-vdW-DF2 force constants of an adsorbate by finite differences in our DFT code (70 atoms): 319 s on 16 vCPUs (AMD EPYC)."]}